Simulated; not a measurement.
{"formula": "Mg2ZnIn2", "space_group": "Amm2", "property": "optical response and colour of a metal", "method": {"name": "r²SCAN", "program": "dft", "known_error": "In our tests on 21 metals, its reflectance near 633 nm missed the measured one by 4 percentage points in the median, but by 19 to 28 in copper, TiN and AuAl₂, and in an earlier test by 38 in VN."}, "notes": ["The spectrum is that of independent particles, without local fields or spin–orbit coupling. The free electrons' damping isn't calculated, but taken as 0.1 eV. The transitions between bands are smeared by 0.1 eV, and their lifetimes, which would smooth peaks and dips, are left out.", "A reflectance is a flat surface's at normal incidence, and the colour is that of its mirror reflection in daylight. They and ε are means over polarisations. The film is free-standing and has that mean ε, and the sunlight is AM1.5G. The sphere is far smaller than the wavelength, and a value for a range is a mean over photon energy.", "The lowest plasmon is taken as the first energy at which ε₁ rises through zero with an ε₂ under 2, or under 5 if that zero is sharp. The strongest peak of energy loss can lie far higher. Over 8 eV ε₁ often grazes zero, so the plasmon can be many eV wide, and another zero could have counted. Its energy hasn't been tested against measurement."], "structure": {"cell": {"a": 3.193, "b": 4.415, "c": 15.169}, "sites": [["Mg", "2a", 0, 0, 0], ["Mg", "2a", 0, 0, 0.2208], ["Zn", "2b", 0.5, 0, 0.4232], ["In", "2b", 0.5, 0, 0.6093], ["In", "2b", 0.5, 0, 0.8177]], "relaxed_in": "r²SCAN", "starting_structure": "a calculated one from the Alexandria database"}, "values": {"unscreened_plasma_energy_of_free_electrons_eV": 8.75, "least_unscreened_plasma_energy_over_polarisations_eV": 7.87, "polarisation_of_plasmon_and_onset": "along c", "lowest_plasmon_eV": 11.52, "interband_onset_eV": null, "reflectance_percent": {"450 nm": 85, "550 nm": 85, "633 nm": 82, "650 nm": 81}, "permittivity_at_633_nm": {"ε1": -27, "ε2": 24}, "interband_ε2": {"0.5 eV": 92, "0.75 eV": 40, "1 eV": 40, "1.25 eV": 31, "1.5 eV": 24, "2 eV": 23, "3 eV": 6.3, "5 eV": 1.3}, "plasmonic_quality_−ε1/ε2_at_633_nm": 1.1, "colour_CIELAB": {"L*": 94, "a*": -1, "b*": 0, "C*": 1}, "sunlight_absorbed_by_an_opaque_piece_percent": 15, "daylight_through_a_10_nm_film_percent": 14, "width_of_hyperbolic_range_eV": 0.0, "absorption_of_a_small_sphere_in_water_um2_per_um3": {"400 to 700 nm": 6.0, "700 to 1350 nm": 1.9}, "mean_interband_ε2_from_800_to_2500_nm": 40}, "ground_state": {"method": "r²SCAN", "program": "dft", "energy_above_hull_meV_per_atom": 69, "magnetic_order": "none"}, "notes_on_the_results": {"notes": ["The free electrons' plasma energy is 8.75 eV (9.0 along a, 7.9 along b and 9.3 along c). The plasmon is given for light polarised along c, where the crystal conducts best. With the transitions between bands, the lowest plasmon lies at 11.52 eV, where that polarisation's ε₁ rises through zero and ε₂, with the free electrons' part, is 0.16.", "For light polarised along c, the ε₂ of the transitions between bands is already over 1 at 0.3 eV, the lowest energy that is looked at, so no onset is given. But it falls under 1 higher up. Counting only energies below 5 eV, it stays there longest from 4.68 eV, and that stretch lasts up to 20 eV, as far as is looked. A clear window, in which it stays under 1 just above the plasmon, is looked for only where the plasmon lies under 5 eV.", "At 633 nm, by axis, ε is −27 + 15i along a, −12 + 44i along b and −42 + 13i along c. Depending on the polarisation, it reflects 84% along a, 70% along b and 92% along c, a contrast of 21 points by the unrounded values.", "The absorption of a small sphere of it in water has no strong, clear peak between 0.5 and 5 eV, but rises to 106 μm² per μm³ by 5 eV. The sphere's plasmon needs ε₁ near −3.5 and a small ε₂."]}, "run_times": {"this_property": ["r²SCAN single point with independent-particle optics (5 atoms, 560 k-points, 140-point k-mesh for the optics, 62 bands, k·p interpolation between the k-points): 54 s on 4 vCPUs (AMD EPYC)."]}}